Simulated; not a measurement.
{"formula": "Al0.75Sc0.25B2", "space_group": "P6/mmm", "property": "random alloy", "of": {"alloy": "Al1-xScxB2", "x": 0.25}, "method": {"name": "r²SCAN on a special quasirandom cell of 60 atoms, at 0 K and without the entropy of mixing", "program": "The DFT code, and icet 4.0 for the arrangement", "known_error": "We have no test on such alloys, and in our tests on eight alloys of two metals, the mixing energy missed the measured or fitted one by 17 meV per atom on average, and by 48 in Cu–Au."}, "notes": ["Neither end member was found to have moments, and the cell was calculated without spin.", "The distances are means over each shared site's 12 nearest atoms."], "structure": {"cell": {"a": 3.021, "c": 3.355}, "sites": [[{"Al": 0.75, "Sc": 0.25}, "1a", 0, 0, 0], ["B", "2d", "1/3", "2/3", 0.5]], "relaxed_in": "r²SCAN", "starting_structure": "one between the relaxed AlB2 and ScB2, both begun in the structure of AlB2, which is a calculated one from the Materials Project"}, "values": {"mixing_energy_meV_per_atom": 2.6, "interaction_parameter_eV_per_shared_site": 0.042, "formation_energy_eV_per_atom": -0.257, "density_g_per_cm3": 3.33, "volume_Å3_per_atom": 8.84, "volume_above_vegards_law_percent": 0.0, "mean_nearest_neighbour_distances_Å": {"Al–B": 2.41, "Sc–B": 2.45}}, "ground_state": {"method": "r²SCAN", "program": "dft", "energy_above_hull_meV_per_atom": 43}, "notes_on_the_results": {"notes": ["Among measured and predicted phases the hull is of Al23B50 (P-1), Sc2AlB6 (Pbam) and Al, and lies 40 meV per atom below the end members in this structure, from which the mixing energy is taken.", "The mixing energy takes the end members on the cell's own k-points, and would be 2.6 meV per atom with them on their usual meshes. In our tests on small cells of metals, the k-points left errors of up to 4 meV per atom in the mixing energy.", "The structure is the supercell's average, in AlB2's symmetry, and the atoms lie up to 0.11 Å from its sites. A learned potential took the relaxation's first steps, and DFT finished it.", "The formation energy is relative to fcc Al, hcp Sc (ferromagnetic in r²SCAN, unlike the real metal; the moments lower that metal by about 40 meV per Sc atom) and α-rhombohedral B."]}, "run_times": {"this_property": ["r²SCAN single point, 3 runs (3 atoms): from 3 s (1,584 k-points, spin-polarised, light settings) to 5 s (448 k-points, spin-polarised) on 4 vCPUs (Intel Xeon), summing to 12 s.", "r²SCAN relaxation, 2 runs (3 atoms): 5 s (1,764 k-points, 5 steps) and 16 s (9,680 k-points, 7 steps) on 4 vCPUs.", "r²SCAN single point with band energies (3 atoms, 2,028 k-points, bands at 580 k-points): 11 s on 4 vCPUs (AMD EPYC 7R43).", "The learned potential PET-MAD, first guess at the structure, which DFT may not use (3 atoms): 12 s on 4 vCPUs (Intel Xeon).", "r²SCAN single point, 7 runs (3 atoms): from 5 s (1,210 k-points, light settings) to 35 s (3,600 k-points) on 4 vCPUs (AMD EPYC), summing to 86 s.", "r²SCAN single point (60 atoms, 180 k-points): 66 s on 16 vCPUs (AMD EPYC).", "r²SCAN relaxation, 4 runs (3 atoms): from 6 s (648 k-points, 2 steps) to 14 s (8,379 k-points, 4 steps) on 4 vCPUs (AMD EPYC), summing to 37 s.", "r²SCAN relaxation (60 atoms, 80 k-points, 5 steps): 80 s on 16 vCPUs (AMD EPYC).", "r²SCAN single point with band energies (3 atoms, 1,617 k-points, bands at 500 k-points): 7 s on 4 vCPUs (AMD EPYC).", "The learned potential PET-MAD, relaxations of the shaken end members, with the choice of their supercell (60 atoms): 28 s on 4 vCPUs (Intel Xeon).", "icet and the learned potential PET-MAD, search for a special quasirandom structure, and its relaxation to start DFT from (60 atoms): 41 s on 4 vCPUs (Intel Xeon).", "Together these used 56 vCPU-minutes.", "Its runs, timed or not, include those on its pure end members."]}}